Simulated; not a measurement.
{"material": "amorphous SiO₂/largely crystalline HfO₂ with an oxide layer of 75% Th and 25% Al", "family": "dipole layers between amorphous silica and largely crystalline hafnia", "design": {"dopant": "Th", "codopant": "Al", "share": 25}, "added_cations_1e14_per_cm2": {"Al": 1.81, "Th": 5.44}, "method": "Learned potentials made this structure. NEP89 quenched the two films, and PET-MAD relaxed them, and then, with every mass set to 25 u, melted the middle of the stack at 5000 K, held it at 3200 K for 4.5 ps, cooled it to 1400 K in 9 ps and then to 100 K, and relaxed it. r²SCAN at 500 eV (PAW, Γ point, dipole correction) then relaxed it for up to 12 steps, towards 0.12 eV/Å. Atoms tagged 0 stayed where the potentials put them, and those tagged 2 moved as one body. The undoped stacks' and crystalline oxides' values were calculated beforehand in the DFT code, with the same PAW files. A threshold shift is the vacuum step of a blank, which is the same stack with a layer of HfO₂, less this stack's.", "check_against_measurements": "This method missed its check: for six elements, differences between mean shifts were 0.32 V off, where 0.25 was allowed and predicting no change gives 0.44. That supports a large change's direction, and not its size. The other quantities are unchecked. Measured with Al alone, in other stacks: +40 mV for each 10¹⁴/cm² (Suarez-Segovia et al., IEEE Electron Device Letters), and +0.12 V for 0.56 nm of its oxide (Zheng et al., IEEE Transactions on Electron Devices, 2022). No measured shift was compared for Th.", "limits": "There is no silicon channel, gate metal or fixed charge, and the layer was put at the interface by hand. The potentials have no explicit long-range electrostatics. PET-MAD's energies favour large dipoles more than r²SCAN's do, so it probably exaggerates differences between layers. The slab's free faces can set its gap. The melt's height is fixed by an assumed volume for each oxide, which the added thickness mostly repeats.", "note": "This is one small glass. Its step scatters from glass to glass by 0.6 to 1.2 V, depending on the layer, so only the mean of many is a prediction. A state's shares are as the DFT code divides it among the atoms, and another division would give other shares.", "zero_of_the_shifts": "The blank only adds HfO₂ to HfO₂, which should shift nothing, yet its vacuum step lies 0.26 ± 0.05 V from that of the stack with no layer, for an unknown cause. So the zero of these shifts is unsure by about that much, and those from the blank were mostly more negative than the measured ones. This layer's mean shift is negative from the blank and positive from the stack with no layer, so the calculation doesn't show which way it moves a threshold.", "threshold_shift_of_all_cells_V": {"mean": -0.252, "standard_error": 0.064, "cells": 127, "mean_from_the_stack_with_no_layer": 0.019}, "r2SCAN": {"vacuum_step_hafnia_less_silica_eV": -1.889, "slab_gap_eV": 4.186, "highest_filled_state_shares": {"O": 0.95, "Si": 0.03, "Hf": 0.0, "Th": 0.02, "Al": 0.01}, "lowest_empty_state_shares": {"O": 0.39, "Si": 0.0, "Hf": 0.61, "Th": 0.0, "Al": 0.0}, "threshold_shift_V": 1.093, "largest_force_left_eV_per_angstrom": 0.034, "dopants": {"Al": {"effective_coordination_number": 3.89, "oxygen_bond_angstrom": 1.752, "share_of_its_oxygens_on_Si": 0.88, "share_of_its_oxygens_on_Hf": 0.12}, "Th": {"effective_coordination_number": 5.91, "oxygen_bond_angstrom": 2.352, "share_of_its_oxygens_on_Si": 0.32, "share_of_its_oxygens_on_Hf": 0.74}}, "Si_O_Si_bridges": 39, "oxygens_on_one_Si": 18, "O_O_bonds": 0}, "structure_from_the_learned_potentials": {"cell_angstrom": [10.5, 10.5, 29.0], "elements": "O Si O O Si O O O Si O O O Si Si O O Si O O Si Si Si O O O O O O O Si Si O O Si O Si Si O Si O O O O O O O Si O O Si O Si O Si O Si O O O Si O O O Si O O Si Si O O O O O O Hf O O Hf O Hf O Hf O O Hf O O O O O O Hf O O Hf Hf O O Hf O Hf O O O O O O Hf Hf Hf O Hf O Hf Hf O Hf O O O O Hf O O O Hf Hf O O Hf O O O Hf O O Hf O O O Hf O O O O O Th O O O Th Th O Al Al O O O O Th Th O O O Th O O", "tags": "11101001111001111000000001101101110011010000100011111010011010010000101122212222121121212211212111112211211111222112112211221221122212111222122111111111111111111111111", "positions_angstrom": [[5.807, 4.695, 14.27], [4.951, 3.502, 13.549], [6.0, 6.2, 9.068], [5.727, 4.44, 7.334], [4.101, 7.43, 11.873], [9.86, 3.636, 5.935], [4.069, 10.345, 7.673], [9.845, 6.597, 11.557], [9.337, 2.505, 14.873], [6.996, 3.968, 9.779], [3.04, 6.215, 11.959], [3.89, 1.062, 5.331], [5.192, 7.603, 6.119], [5.662, 1.906, 11.19], [0.866, 5.133, 10.156], [3.196, 5.792, 9.104], [1.649, 6.292, 9.303], [2.062, 2.992, 5.684], [9.553, 6.292, 6.093], [6.739, 4.906, 8.492], [4.602, 10.347, 6.128], [10.162, 10.208, 6.561], [0.714, 2.523, 7.871], [4.682, 3.587, 5.247], [3.867, 2.398, 7.589], [3.468, 0.229, 14.362], [5.163, 3.303, 11.923], [0.279, 1.008, 5.763], [8.924, 2.273, 9.243], [8.542, 8.682, 9.416], [3.622, 2.554, 5.97], [1.554, 7.734, 10.035], [4.813, 0.73, 11.917], [4.353, 10.172, 13.099], [6.201, 0.14, 6.296], [4.479, 6.776, 8.963], [8.523, 7.456, 12.019], [0.604, 1.408, 10.286], [4.22, 1.172, 8.615], [3.016, 0.953, 9.73], [7.399, 4.626, 5.359], [4.439, 8.884, 5.421], [8.222, 4.952, 7.806], [5.248, 6.187, 5.324], [5.454, 1.626, 9.572], [1.017, 6.368, 7.8], [5.783, 4.693, 5.742], [9.318, 7.638, 8.428], [5.769, 9.793, 13.77], [10.399, 5.074, 11.471], [3.512, 8.931, 12.351], [2.113, 1.693, 10.877], [0.361, 2.515, 14.299], [8.778, 4.847, 6.259], [7.752, 7.881, 10.634], [7.301, 9.563, 6.798], [8.658, 9.953, 6.02], [0.871, 4.785, 12.761], [5.244, 7.131, 12.931], [10.303, 7.266, 7.184], [7.302, 1.986, 11.348], [10.142, 0.188, 8.115], [4.367, 7.405, 7.489], [8.16, 3.051, 10.437], [7.586, 9.566, 8.401], [0.325, 8.695, 6.53], [10.347, 1.604, 8.882], [0.586, 2.57, 6.255], [9.222, 3.96, 11.281], [6.732, 8.081, 6.396], [9.603, 9.529, 10.283], [4.468, 7.714, 10.298], [8.756, 9.35, 21.739], [5.257, 6.627, 21.938], [1.758, 8.101, 23.324], [8.511, 3.878, 14.63], [3.499, 1.705, 23.748], [0.004, 0.264, 22.218], [5.25, 4.097, 21.741], [0.004, 5.513, 22.225], [2.129, 1.939, 16.17], [5.259, 8.1, 23.328], [2.197, 2.242, 18.928], [10.427, 7.975, 19.543], [7.005, 0.263, 22.225], [8.76, 5.292, 17.851], [7.003, 1.702, 23.753], [5.059, 2.14, 19.08], [0.007, 9.396, 23.691], [1.755, 6.626, 21.936], [9.051, 8.002, 17.339], [8.766, 4.325, 19.625], [1.754, 1.377, 21.932], [1.895, 10.056, 17.981], [8.751, 2.849, 23.329], [3.672, 6.33, 18.022], [6.537, 1.778, 16.566], [9.377, 2.562, 16.527], [6.883, 1.167, 18.477], [6.957, 0.035, 20.181], [1.751, 2.849, 23.325], [7.01, 9.396, 23.701], [3.172, 5.646, 16.194], [1.146, 4.701, 17.739], [3.507, 6.957, 23.748], [8.63, 0.158, 18.201], [5.549, 10.16, 17.945], [5.423, 4.028, 19.575], [10.467, 6.564, 17.918], [1.549, 0.779, 14.447], [0.004, 1.702, 23.749], [3.505, 5.514, 22.223], [8.756, 6.627, 21.937], [5.208, 8.97, 19.634], [1.86, 8.875, 19.596], [8.754, 1.38, 21.936], [1.51, 3.954, 19.577], [0.258, 6.549, 15.84], [3.509, 9.399, 23.699], [0.008, 6.954, 23.752], [1.873, 7.3, 18.137], [8.86, 9.221, 19.629], [5.262, 9.347, 21.743], [5.255, 1.376, 21.939], [6.976, 5.228, 20.18], [8.758, 8.1, 23.326], [7.004, 5.512, 22.226], [0.006, 5.409, 20.047], [3.593, 10.331, 19.97], [3.504, 0.263, 22.222], [6.995, 4.145, 23.702], [1.761, 9.348, 21.738], [3.622, 7.744, 19.849], [5.251, 2.851, 23.327], [7.36, 3.126, 18.765], [0.066, 10.477, 20.058], [6.731, 0.664, 14.843], [8.746, 4.099, 21.744], [7.009, 6.953, 23.753], [1.752, 4.098, 21.742], [6.967, 8.075, 17.078], [10.497, 4.145, 23.698], [3.5, 4.148, 23.699], [7.136, 8.156, 19.191], [3.338, 3.91, 13.694], [8.532, 1.212, 14.285], [1.559, 4.579, 15.407], [9.254, 8.697, 12.804], [6.86, 6.582, 15.731], [3.48, 4.934, 19.753], [9.773, 8.639, 15.074], [0.179, 1.22, 17.906], [0.177, 0.025, 15.848], [6.338, 6.36, 13.983], [2.557, 4.552, 12.172], [5.034, 7.721, 17.713], [1.021, 9.367, 13.8], [5.496, 2.175, 14.259], [2.536, 3.192, 11.104], [3.599, 1.009, 17.711], [0.844, 9.196, 11.516], [1.895, 0.818, 12.255], [7.82, 6.594, 13.145], [10.2, 2.893, 19.485], [7.205, 4.214, 16.382], [7.504, 9.463, 15.772], [5.337, 4.893, 17.805]]}, "structure_after_r2SCAN": {"cell_angstrom": [10.5, 10.5, 29.0], "elements": "O Si O O Si O O O Si O O O Si Si O O Si O O Si Si Si O O O O O O O Si Si O O Si O Si Si O Si O O O O O O O Si O O Si O Si O Si O Si O O O Si O O O Si O O Si Si O O O O O O Hf O O Hf O Hf O Hf O O Hf O O O O O O Hf O O Hf Hf O O Hf O Hf O O O O O O Hf Hf Hf O Hf O Hf Hf O Hf O O O O Hf O O O Hf Hf O O Hf O O O Hf O O Hf O O O Hf O O O O O Th O O O Th Th O Al Al O O O O Th Th O O O Th O O", "tags": "11101001111001111000000001101101110011010000100011111010011010010000101122212222121121212211212111112211211111222112112211221221122212111222122111111111111111111111111", "positions_angstrom": [[5.904, 4.61, 14.113], [5.031, 3.421, 13.417], [6.0, 6.195, 9.074], [5.727, 4.44, 7.334], [4.143, 7.395, 11.832], [9.86, 3.636, 5.935], [4.069, 10.345, 7.673], [9.879, 6.554, 11.471], [9.457, 2.403, 14.622], [7.012, 3.964, 9.776], [3.097, 6.171, 11.904], [3.89, 1.062, 5.331], [5.192, 7.603, 6.119], [5.71, 1.848, 11.119], [0.899, 5.075, 10.103], [3.224, 5.754, 9.083], [1.678, 6.247, 9.27], [2.062, 2.992, 5.684], [9.553, 6.292, 6.093], [6.739, 4.906, 8.492], [4.602, 10.347, 6.128], [10.162, 10.208, 6.561], [0.714, 2.523, 7.871], [4.682, 3.587, 5.247], [3.867, 2.398, 7.589], [3.586, 0.13, 14.322], [5.201, 3.262, 11.794], [0.279, 1.008, 5.763], [8.925, 2.27, 9.209], [8.534, 8.682, 9.398], [3.622, 2.554, 5.97], [1.596, 7.686, 9.994], [4.85, 0.677, 11.84], [4.43, 10.103, 13.016], [6.201, 0.14, 6.296], [4.479, 6.776, 8.963], [8.562, 7.42, 11.941], [0.61, 1.397, 10.286], [4.22, 1.172, 8.615], [3.021, 0.916, 9.704], [7.399, 4.626, 5.359], [4.439, 8.884, 5.421], [8.222, 4.952, 7.806], [5.248, 6.187, 5.324], [5.492, 1.593, 9.514], [1.017, 6.368, 7.8], [5.783, 4.693, 5.742], [9.318, 7.638, 8.428], [5.862, 9.683, 13.61], [10.434, 5.032, 11.414], [3.56, 8.882, 12.311], [2.135, 1.674, 10.833], [0.485, 2.38, 14.069], [8.778, 4.847, 6.259], [7.754, 7.849, 10.593], [7.301, 9.563, 6.798], [8.658, 9.953, 6.02], [0.936, 4.755, 12.686], [5.31, 7.068, 12.849], [10.303, 7.266, 7.184], [7.341, 1.934, 11.304], [10.142, 0.188, 8.115], [4.367, 7.405, 7.489], [8.172, 3.035, 10.415], [7.586, 9.566, 8.401], [0.325, 8.695, 6.53], [10.347, 1.604, 8.882], [0.586, 2.57, 6.255], [9.257, 3.919, 11.256], [6.732, 8.081, 6.396], [9.582, 9.548, 10.244], [4.473, 7.735, 10.267], [8.913, 9.057, 21.464], [5.414, 6.334, 21.663], [1.915, 7.808, 23.049], [8.669, 3.803, 14.402], [3.656, 1.412, 23.473], [0.161, -0.028, 21.943], [5.407, 3.804, 21.467], [0.161, 5.22, 21.95], [2.196, 1.79, 15.992], [5.416, 7.807, 23.054], [2.374, 2.017, 18.633], [10.586, 7.716, 19.354], [7.162, -0.03, 21.95], [8.917, 5.056, 17.613], [7.16, 1.41, 23.478], [5.2, 1.866, 18.796], [0.164, 9.103, 23.416], [1.912, 6.333, 21.661], [9.157, 7.842, 17.217], [8.918, 4.067, 19.363], [1.911, 1.084, 21.657], [2.068, 9.862, 17.688], [8.908, 2.556, 23.054], [3.776, 6.081, 17.777], [6.635, 1.556, 16.343], [9.486, 2.406, 16.276], [7.042, 0.921, 18.226], [7.114, -0.205, 19.915], [1.908, 2.556, 23.05], [7.167, 9.103, 23.426], [3.305, 5.491, 15.948], [1.331, 4.516, 17.531], [3.664, 6.664, 23.473], [8.783, -0.057, 17.945], [5.756, 9.85, 17.639], [5.571, 3.754, 19.31], [10.596, 6.349, 17.747], [1.634, 0.636, 14.303], [0.16, 1.409, 23.474], [3.662, 5.221, 21.948], [8.913, 6.334, 21.662], [5.307, 8.687, 19.387], [1.996, 8.661, 19.317], [8.911, 1.087, 21.661], [1.686, 3.694, 19.33], [0.346, 6.362, 15.671], [3.666, 9.106, 23.424], [0.165, 6.661, 23.477], [2.002, 7.121, 17.869], [9.011, 8.962, 19.334], [5.419, 9.054, 21.468], [5.412, 1.083, 21.664], [7.121, 4.962, 19.911], [8.915, 7.807, 23.051], [7.161, 5.219, 21.951], [0.154, 5.156, 19.788], [3.756, 10.078, 19.683], [3.661, -0.03, 21.947], [7.152, 3.852, 23.428], [1.918, 9.055, 21.463], [3.72, 7.485, 19.637], [5.408, 2.558, 23.052], [7.504, 2.873, 18.526], [0.23, 10.208, 19.779], [6.896, 0.535, 14.616], [8.902, 3.806, 21.47], [7.166, 6.66, 23.478], [1.908, 3.805, 21.467], [7.048, 7.996, 16.888], [10.654, 3.852, 23.424], [3.657, 3.855, 23.425], [7.249, 7.92, 18.986], [3.418, 3.811, 13.567], [8.645, 1.141, 13.996], [1.63, 4.418, 15.214], [9.297, 8.664, 12.703], [6.962, 6.456, 15.602], [3.638, 4.683, 19.528], [9.891, 8.447, 14.919], [0.318, 1.034, 17.659], [0.23, -0.115, 15.652], [6.408, 6.285, 13.876], [2.623, 4.518, 12.07], [5.147, 7.46, 17.522], [1.124, 9.22, 13.649], [5.618, 2.097, 14.104], [2.568, 3.169, 11.008], [3.778, 0.77, 17.389], [0.869, 9.19, 11.392], [1.989, 0.777, 12.198], [7.907, 6.549, 13.088], [10.368, 2.652, 19.247], [7.322, 4.065, 16.148], [7.694, 9.318, 15.515], [5.447, 4.616, 17.546]]}, "run_times": ["melt and quench of 2 cells with the learned potential PET-MAD, 64 runs (167 atoms): 3,600 to 5,682 s each on 4 vCPUs (AMD EPYC).", "r²SCAN relaxation, 127 runs (167 atoms): 162 to 1,112 s each on 16 vCPUs (AMD EPYC, Intel Xeon).", "HSE06 single point, 4 runs (167 atoms): 688 to 862 s each on 16 vCPUs (AMD EPYC, Intel Xeon)."]}